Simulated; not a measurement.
{"material": "amorphous Sb₂₆Te₇₄", "nominal_atomic_percent": {"Sb": 26.0, "Te": 74.0}, "how_its_cells_were_made": "A learned potential (a NEP) cooled 6 melts of about 100 atoms (starting temperature 1200 K) at 0.7 to 2.1 K/ps, under 0.3 GPa, and another, PET-MAD, annealed them. VASP, in r²SCAN+rVV10 without spin, then relaxed each glass's atoms and volume at 0 K. The melts were cooled under a load, which was chosen to bring six trial glasses near their measured densities. So fast a quench leaves more disorder than a real glass has, and the composition may really crystallise or unmix.", "remarks": ["Some of these results are doubtful; see the notes after them."], "cell": "Number 2 of 5. One cell's values scatter about the glass's.", "atoms_in_the_cell": {"Sb": 26, "Te": 74}, "structure": {"method": "A learned potential's quench, last relaxed in r²SCAN+rVV10 by our DFT code.", "cubic_cell_side_angstrom": 15.252, "positions_angstrom": {"Sb": [[7.75, 7.35, 1.47], [12.84, 15.24, 14.64], [4.29, 13.54, 13.83], [3.37, 14.3, 2.58], [13.86, 2.81, 2.63], [8.34, 6.06, 12.69], [12.6, 10.11, 8.93], [6.81, 4.28, 2.49], [10.68, 4.49, 0.62], [0.91, 0.38, 8.74], [14.45, 11.53, 4.29], [11.01, 13.63, 3.53], [15.18, 4.22, 6.34], [1.03, 11.8, 0.26], [8.25, 6.58, 8.86], [3.96, 3.86, 13.06], [4.74, 10.58, 1.38], [4.25, 14.77, 6.97], [12.49, 6.01, 8.78], [9.25, 14.75, 12.81], [8.27, 10.69, 4.35], [12.84, 14.27, 10.93], [5.54, 15.13, 10.87], [11.3, 5.51, 4.83], [4.26, 11.44, 9.46], [4.13, 3.64, 5.65]], "Te": [[7.44, 3.71, 14.79], [14.5, 11.79, 13.0], [12.79, 4.6, 13.92], [5.76, 1.99, 7.27], [8.32, 8.74, 11.51], [2.3, 11.61, 3.02], [13.24, 14.82, 4.81], [12.2, 9.99, 1.07], [8.99, 11.65, 1.67], [1.79, 14.6, 0.04], [12.55, 3.17, 5.81], [1.71, 2.57, 11.81], [4.41, 7.13, 10.21], [13.47, 12.45, 1.66], [5.01, 2.1, 2.96], [5.48, 9.93, 4.5], [14.85, 11.91, 10.08], [10.89, 0.98, 1.4], [2.15, 9.4, 10.27], [7.45, 9.92, 0.1], [4.88, 7.8, 2.83], [7.44, 0.58, 4.19], [9.55, 14.63, 5.73], [13.45, 7.26, 5.94], [14.47, 2.66, 15.03], [3.25, 10.48, 14.17], [0.94, 4.14, 3.52], [10.31, 8.39, 7.47], [12.7, 5.62, 2.33], [11.11, 10.7, 11.18], [0.44, 13.06, 7.32], [13.37, 7.45, 11.09], [1.45, 5.93, 0.19], [11.63, 1.33, 12.43], [8.4, 0.82, 0.08], [11.68, 10.94, 4.9], [6.25, 5.63, 5.29], [9.94, 13.31, 10.02], [1.11, 1.6, 6.18], [15.0, 8.91, 13.21], [9.58, 0.83, 9.04], [0.19, 5.16, 11.37], [15.03, 8.78, 3.88], [3.16, 3.72, 0.53], [9.12, 8.08, 3.9], [3.72, 2.17, 9.57], [0.78, 8.4, 8.07], [6.02, 6.32, 14.32], [5.23, 1.05, 13.67], [2.88, 11.82, 6.91], [6.38, 5.02, 10.57], [3.04, 5.04, 8.11], [6.08, 8.84, 7.67], [10.18, 7.15, 14.92], [11.41, 12.29, 7.42], [8.34, 10.36, 7.83], [13.26, 0.4, 8.52], [6.85, 12.87, 12.42], [2.76, 7.37, 6.49], [5.68, 13.45, 1.12], [15.06, 15.18, 2.73], [10.21, 4.73, 9.89], [9.12, 3.19, 3.59], [14.03, 3.63, 9.31], [15.16, 14.78, 12.5], [5.59, 13.67, 4.69], [7.97, 1.81, 11.03], [8.36, 4.62, 6.8], [2.9, 13.49, 10.91], [10.89, 12.91, 14.21], [5.61, 9.15, 11.92], [14.65, 8.68, 0.75], [6.37, 13.59, 8.37], [2.44, 6.5, 12.91]]}}, "density": {"method": "The volume that VASP's r²SCAN+rVV10 gave after the learned potential's quench.", "known_error": "It was about 4% under the measured density in 32 chalcogenide glasses and films.", "g_per_cm3": 5.9}, "thermal_conductivity": {"method": "Calculated by the harmonic theory of Allen and Feldman, in r²SCAN+rVV10 without spin, by our plane-wave PAW DFT code. That relaxed the cell's atoms again at its volume, to 0.003 eV/Å, and found its force constants by perturbation theory, at 300 eV and Γ. They were interpolated to 4×4×4 wavevectors. The long-ranged forces of the Born charges are left out in this cell, where the filled and empty levels at that k-point, which may be a defect's, lie within 0.5 eV, and the levels there are smeared by 0.05 eV. A mode's diffusivity sums its couplings to the others by the heat flux, and we gave that sum's delta function a Gaussian's standard deviation of 0.25 meV, which is four spacings of the lower half of the modes. The modes have Bose–Einstein statistics, and the structure is frozen at every temperature. Anharmonicity, the long free paths of sound waves, any electrons' heat and a film's interfaces are left out.", "known_error": "It usually reads low, and it failed its check on changes. For about 35 chalcogenide glasses and films at room temperature, it gave a median of about 0.75 of the measured value, and 0.6 to 1.15 for eight in ten. Most bulk selenides read about 0.7, as did Ge₂Sb₂Te₅, the best-measured film, while one laboratory's films and two Te-rich glasses mostly read high. It followed the changes among bulk Ge–Ga–Se glasses, but among like tellurides it did worse than assuming none. Other temperatures are unchecked, and many such glasses soften or crystallise below 600 K.", "cautions": ["Some of these results are doubtful; see the notes after them."], "at_300_k_w_per_m_k": 0.167, "along_x_y_and_z_at_300_k_w_per_m_k": [0.163, 0.159, 0.179], "by_temperature_w_per_m_k": {"100 K": 0.157, "150 K": 0.163, "200 K": 0.166, "250 K": 0.167, "300 K": 0.167, "400 K": 0.168, "500 K": 0.168, "600 K": 0.168}, "notes_on_the_results": {"cautions": ["In this cell, some interpolated modes away from Γ are imaginary, and are left out."]}}, "notes_on_the_results": {"remarks": ["2 of the 6 melts showed Bragg peaks at first, and ended amorphous only when cooled again, faster.", "1 of the 6 melts ended with crystallites or stacked layers, and is left out."]}, "run_times": ["r²SCAN+rVV10 relaxation, perturbation theory and Allen–Feldman sums in our DFT code (100 atoms): 3,364 s on 16 vCPUs (AMD EPYC)."]}